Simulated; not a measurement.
{"formula": "Li3Pb", "space_group": "Fm-3m", "property": "plasma frequency and Fermi velocity", "method": {"name": "r²SCAN", "program": "The DFT code and BoltzTraP2 26.3.1", "known_error": "In our tests on 28 metals, its plasma frequencies missed the measured ones by 13% in the median and were mostly too high, most of all in the magnets Fe and FeSn, at 1.7 and 2.6 times the measured."}, "notes": ["BoltzTraP2 interpolated the bands from 104 irreducible k-points. The sums over the Fermi surface are at 300 K, without spin–orbit coupling. The plasma frequency is Drude's, unscreened. All electrons are taken to have one mean free path λ, which isn't calculated. Correlations that make electrons heavier are left out."], "structure": {"cell": {"a": 6.665}, "sites": [["Li", "4a", 0, 0, 0], ["Li", "8c", 0.25, 0.25, 0.25], ["Pb", "4b", 0.5, 0.5, 0.5]], "relaxed_in": "r²SCAN", "starting_structure": "a measured one from the Crystallography Open Database"}, "values": {"plasma_frequency_eV": 5.91, "rms_fermi_velocity_1e5_m_per_s": 8.91, "resistivity_times_mean_free_path_1e-16_ohm_m2": 12.7}, "ground_state": {"method": "r²SCAN", "program": "dft", "energy_above_hull_meV_per_atom": 1, "magnetic_order": "none"}, "notes_on_the_results": {"notes": ["On their own k-mesh, these sums have 0.31 states per eV and atom at the Fermi level."]}, "run_times": {"this_property": ["r²SCAN single point with band energies, 3 runs (4 atoms, 9×9×9 k-mesh): from 5 s (bands at 104 k-points) to 8 s (bands at 320 k-points) on 4 vCPUs (AMD EPYC), summing to 19 s.", "BoltzTraP2, band interpolation and Boltzmann transport, 2 runs (4 atoms, 3 bands): 8 s (104 irreducible k-points) and 9 s (45 irreducible k-points) on 4 vCPUs (AMD EPYC).", "Together these used 2.4 vCPU-minutes."]}}